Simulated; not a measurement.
{"formula": "La5Sn2Sb2", "space_group": "Cmce", "property": "electric field gradients and quadrupole couplings", "method": {"name": "r²SCAN+rVV10", "program": "dft", "known_error": "In our tests on 74 crystals, none a known magnet or with a U, 83 quadrupole couplings lay typically 10% from the measured ones, but small ones can be far off, and in four salts with nearly degenerate d orbitals Fe's Mössbauer splittings were mostly 1.6 to 3 times too large."}, "notes": ["The gradients are for atoms at rest. Vzz is the tensor's principal value of largest size. A coupling is the size of eQVzz/h, for the isotope's tabulated quadrupole moment Q (Stone, IAEA, INDC(NDS)-0833, 2021). A site's number counts its element's sites in the structure's order.", "Spin–orbit coupling is left out, which can move the gradients at and beside Sn and Sb. In our tests it moved some heavy elements' by next to nothing, and Bi's in Bi₂Se₃ by over half.", "The gradients are those of the magnetic state, whose order, uneven filling of the orbitals or slight distortion can give a site a gradient or an asymmetry that the structure's symmetry forbids. Where it makes a site's atoms differ, the largest is given. An NQR line leaves out the hyperfine field of that order, which would split it."], "caution": "Some of these results are doubtful; see the notes after them.", "values": {"sites": {"La1": {"Vzz_1e21_V_per_m2": 3.2, "asymmetry": 0.23, "isotope": "139La", "quadrupole_coupling_size_MHz": 15.9, "highest_NQR_line_MHz": 3.4}, "La2": {"Vzz_1e21_V_per_m2": 7.68, "asymmetry": 0.13, "isotope": "139La", "quadrupole_coupling_size_MHz": 38.2, "highest_NQR_line_MHz": 8.18}, "Sn": {"Vzz_1e21_V_per_m2": 13.7, "asymmetry": 0.15}, "Sb": {"Vzz_1e21_V_per_m2": 4.71, "asymmetry": 0.97, "isotope": "121Sb", "quadrupole_coupling_size_MHz": 61.9, "highest_NQR_line_MHz": 16.4}}}, "structure": {"cell": {"a": 16.19, "b": 8.531, "c": 8.594}, "sites": [["La", "4a", 0, 0, 0], ["La", "16g", 0.1374, 0.1735, 0.3308], ["Sn", "8f", 0, 0.127, 0.6274], ["Sb", "8d", 0.2036, 0, 0]], "relaxed_in": "r²SCAN+rVV10", "starting_structure": "a calculated one from the Alexandria database"}, "ground_state": {"method": "r²SCAN+rVV10", "program": "dft", "energy_above_hull_meV_per_atom": 0, "magnetic_order": "ferromagnetic"}, "notes_on_the_results": {"notes": ["By Löwdin's projections, Sb's p orbital along the axis of Vzz holds 1.28 electrons, and the two across it 1.29 each on average. These counts move charge from anions to cations, so they compare only between sites with like neighbours, and to about 0.03 electron. In our tests an imbalance of under 0.2 electron followed the gradient poorly.", "At La1, La2 and Sn, a coarser mesh of k-points may change the gradient by up to a quarter, or by 0.04 × 10²¹ V/m² where it is small.", "Where the asymmetry is near 1, Vzz's sign and axis say little.", "The remaining notes are on the crystal's structure and ground state.", "DFT often gives a metal weak moments that the real one lacks, so this one's may not be real."]}, "run_times": {"this_property": ["r²SCAN+rVV10 single point with electric field gradients, 2 runs (18 atoms, spin-polarised): 78 s (144 k-points) and 2.2 min (320 k-points) on 16 vCPUs (AMD EPYC).", "r²SCAN+rVV10 single point (18 atoms, 144 k-points, spin-polarised): 74 s on 16 vCPUs (AMD EPYC).", "Together these used 75 vCPU-minutes."]}}